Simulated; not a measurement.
{"formula": "LaRhAs", "space_group": "I4_1md", "property": "shifts of the vibrations at Γ with pressure", "method": {"name": "harmonic modes at Γ, from force constants by perturbation theory in r²SCAN, in cells with 2% less and more volume, with the shape and atoms relaxed", "program": "The DFT code, with our own scripts for the modes and their slopes", "known_error": "In our only test on a metal, Sb, the slope was nearly twice the measured one, while in 14 insulators without moments, half of 62 measured slopes, all under 10 cm⁻¹ per GPa, were met within 0.4."}, "notes": ["A Grüneisen parameter is −d ln ν/d ln V, and a slope is that times the frequency over the bulk modulus, both at zero pressure and 0 K.", "In our tests, two codes' Grüneisen parameters differed by up to 0.15 for lines above 170 cm⁻¹, and mostly by up to 0.4 for those from 90 to 150, and none under 90 was compared. For a line near 90 cm⁻¹ that pressure softens fast, they were −5.9 and −4.4.", "In our tests on 20 non-magnetic metals in r²SCAN, 1.5 times the k-points along each axis changed the highest line's Grüneisen parameter by 3% or less in 18, and by 10 and 14% in the other two.", "The k-points can move a metal's low modes far: in our tests a denser mesh raised one by half in one metal, and made a large imaginary one real in another."], "caution": "Some of these results are doubtful; see the notes after them.", "values": {"highest_mode_slope_cm-1_per_GPa": 4.3, "highest_mode_gruneisen_parameter": 2.01, "least_gruneisen_parameter_of_modes_from_50_cm-1": 1.1, "modes": [{"frequency_cm-1": 63, "symmetry": "E", "allowed_in": "Raman and infrared", "gruneisen_parameter": 2.5, "slope_cm-1_per_GPa": 1.4, "kinetic_energy_and_motion": "La 61%, As 25%"}, {"frequency_cm-1": 94, "symmetry": "E", "allowed_in": "Raman and infrared", "gruneisen_parameter": 1.1, "slope_cm-1_per_GPa": 1.0, "kinetic_energy_and_motion": "Rh 87%"}, {"frequency_cm-1": 95, "symmetry": "A1", "allowed_in": "Raman and infrared", "gruneisen_parameter": 2.4, "slope_cm-1_per_GPa": 2.1, "kinetic_energy_and_motion": "La 56%, Rh 32%"}, {"frequency_cm-1": 102, "symmetry": "B1", "allowed_in": "Raman", "gruneisen_parameter": 1.7, "slope_cm-1_per_GPa": 1.5, "kinetic_energy_and_motion": "La 81%"}, {"frequency_cm-1": 109, "symmetry": "E", "allowed_in": "Raman and infrared", "gruneisen_parameter": 2.3, "slope_cm-1_per_GPa": 2.2, "kinetic_energy_and_motion": "La 59%, Rh 31%"}, {"frequency_cm-1": 137, "symmetry": "E", "allowed_in": "Raman and infrared", "gruneisen_parameter": 1.4, "slope_cm-1_per_GPa": 1.7, "kinetic_energy_and_motion": "As 75%, La 23%"}, {"frequency_cm-1": 153, "symmetry": "B1", "allowed_in": "Raman", "gruneisen_parameter": 2.1, "slope_cm-1_per_GPa": 2.9, "kinetic_energy_and_motion": "Rh 82%, La 17%"}, {"frequency_cm-1": 214, "symmetry": "B1", "allowed_in": "Raman", "gruneisen_parameter": 1.85, "slope_cm-1_per_GPa": 3.5, "kinetic_energy_and_motion": "As 94%; stretches Rh–As"}, {"frequency_cm-1": 235, "symmetry": "A1", "allowed_in": "Raman and infrared", "gruneisen_parameter": 2.17, "slope_cm-1_per_GPa": 4.6, "kinetic_energy_and_motion": "As 64%, Rh 36%; stretches Rh–As"}, {"frequency_cm-1": 241, "symmetry": "E", "allowed_in": "Raman and infrared", "gruneisen_parameter": 2.01, "slope_cm-1_per_GPa": 4.3, "kinetic_energy_and_motion": "As 65%, Rh 34%; stretches Rh–As"}], "bulk_modulus_GPa": 111, "percent_change_of_axes_for_1_percent_of_volume": {"a": 0.42, "c": 0.15}}, "structure": {"cell": {"a": 4.201, "c": 14.978}, "sites": [["La", "4a", 0, 0, 0], ["Rh", "4a", 0, 0, 0.4156], ["As", "4a", 0, 0, 0.5806]], "relaxed_in": "r²SCAN", "starting_structure": "a measured one from the Crystallography Open Database"}, "ground_state": {"method": "r²SCAN", "program": "dft", "energy_above_hull_meV_per_atom": 0, "magnetic_order": "none"}, "notes_on_the_results": {"notes": ["If it's really a metal, free electrons largely hide the infrared lines.", "A separate calculation of its harmonic spectrum, by frozen waves, found no imaginary mode at its own wavevectors."]}, "run_times": {"this_property": ["r²SCAN relaxation in a fixed cell, 5 runs (6 atoms, 800 k-points): from 10 s (1 step) to 20 s (4 steps) on 16 vCPUs (AMD EPYC), summing to 72 s.", "r²SCAN DFPT Γ-point phonons with their ground state, 3 runs (6 atoms, 800 k-points): 5.5 to 6.3 min each on 16 vCPUs (AMD EPYC), summing to 18 min.", "Together these used 5.1 vCPU-hours."]}}